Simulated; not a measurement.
{"formula": "RbLi2Ga2(BO3)3", "space_group": "P2/c", "property": "orbital make-up of the electronic states", "method": {"name": "r²SCAN, with Löwdin's projections of the states", "program": "our DFT code", "known_error": "In our tests on 61 crystals, our DFT code and VASP agreed within 0.05 eV on a centre and 1 point on a share nine times in ten, but another choice of orbitals often changes a share by 10 to 60% of itself, and typically moves a centre by 0.1 eV, or by 0.3 for an early metal's d and 0.7 for a metal's p."}, "notes": ["Our DFT code projects the states on free atoms' orbitals, made orthogonal by Löwdin's method, and our own script averages over energy, so counts and shares are approximate.", "A shell's centre is the mean energy of the middle 80% of its filled states, over all its element's atoms, and its marks are the means around their 10% and 90% points. Its count includes its share of the bonds, so a formally empty shell has one too.", "What a shell has below the lowest energy that is counted, as in the 2s bands of N, O and F, is left out, so its count can be short.", "Energies are from the valence-band top, and states are counted down to −12 eV, or −17 for Rb 4p and Ga 4s. A shell may have gaps between its marks, so its centre is a mean and needn't be a level. Weight in a distant band can pull a mark far out, and the centre too.", "The shares of the highest filled and the lowest empty state are means over any states that are degenerate with them. Those within 0.3 eV can differ, since a flatter band nearby can outweigh that state.", "These states are calculated without spin–orbit coupling, which would split Rb 4p.", "The remaining notes are on the crystal's structure and ground state.", "The gap in r²SCAN is typically 20 to 30% too narrow, by our tests."], "caution": "Some of these results are doubtful; see the notes after them.", "values": {"filled_shells": {"Rb 4p": {"electrons_per_atom": 6.0, "centre_eV": -8.7, "lower_mark_eV": -8.8, "upper_mark_eV": -8.5}, "Ga 4s": {"electrons_per_atom": 0.5, "centre_eV": -6.59, "lower_mark_eV": -7.7, "upper_mark_eV": -3.2}, "Ga 4p": {"electrons_per_atom": 0.8, "centre_eV": -4.28, "lower_mark_eV": -6.3, "upper_mark_eV": -1.8}, "B 2p": {"electrons_per_atom": 1.0, "centre_eV": -4.31, "lower_mark_eV": -6.0, "upper_mark_eV": -2.7}, "O 2p": {"electrons_per_atom": 5.0, "centre_eV": -2.75, "lower_mark_eV": -6.0, "upper_mark_eV": -0.6}}, "shares_within_0.3_eV_of_the_valence_band_top_percent": {"O 2p": 97, "B 2p": 1, "the rest": 2}, "shares_within_0.3_eV_of_the_conduction_band_bottom_percent": {"Ga 4s": 21, "O 2p": 7, "B 2p": 2, "Ga 4p": 1, "the rest": 69}, "shares_of_the_highest_filled_state_percent": {"O 2p": 97, "B 2p": 1, "the rest": 2}, "shares_of_the_lowest_empty_state_percent": {"Ga 4s": 20, "O 2p": 5, "B 2p": 1, "the rest": 73}}, "structure": {"cell": {"a": 6.277, "b": 4.957, "c": 12.746, "beta": 91.27}, "sites": [["Rb", "2e", 0, 0.2066, 0.25], ["Li", "4g", 0.4962, 0.1713, 0.3656], ["Ga", "4g", 0.2348, 0.3166, 0.5643], ["B", "2f", 0.5, 0.6658, 0.25], ["B", "4g", 0.195, 0.184, 0.9587], ["O", "2f", 0.5, 0.3971, 0.25], ["O", "4g", 0.0447, 0.3007, 0.8938], ["O", "4g", 0.242, 0.0883, 0.4495], ["O", "4g", 0.3022, 0.331, 0.0349], ["O", "4g", 0.4007, 0.179, 0.6712]], "relaxed_in": "r²SCAN", "starting_structure": "a measured one from the Crystallography Open Database"}, "ground_state": {"method": "r²SCAN", "program": "our DFT code", "energy_above_hull_meV_per_atom": 4, "magnetic_order": "none"}, "notes_on_the_results": {"notes": ["The highest energy at which Rb 4p holds most of the states is −8.63 eV, and the next band begins 0.80 eV above that.", "The rest of the states lies in shells that aren't named, such as most elements' outer s, or in no orbital, as between the atoms. At the conduction-band bottom it is so large that the named shells are a poor description. Most metals' empty p shells aren't projected on, so their neighbours' counts and shares take in part of that weight."]}, "run_times": {"this_property": ["Our DFT code, r²SCAN single point with density of states (34 atoms, 60 k-points, 495-point k-mesh for the density of states): 57 s on 16 vCPUs (AMD EPYC)."]}}